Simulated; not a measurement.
{"formula": "LaZnGa3", "space_group": "I4mm", "property": "Bader charges", "method": {"name": "r²SCAN, with Bader's analysis of the density", "program": "our DFT code", "known_error": "In our tests on over 100 crystals, our DFT code's and VASP's mean charges of an element differed by 0.01 e in the median, and by about 0.3 e at most, in perchlorates, where our DFT code's match a calculation with all the electrons."}, "notes": ["Sites are numbered by element in the order of the structure's list, and are given only where an element's atoms differ by 0.05 e or more.", "A Bader charge is not an oxidation state: in a salt it's usually smaller, and in an alloy it also counts how the atoms share the space.", "Our own script averages the atoms' charges, and gives any maximum of the density on a bond between two like atoms of a non-metal or metalloid to those atoms.", "Electrons between the atoms, as in an electride, count as an atom's unless the density has a maximum there."], "structure": {"cell": {"a": 4.353, "c": 10.473}, "sites": [["La", "2a", 0, 0, 0], ["Zn", "2a", 0, 0, 0.3792], ["Ga", "2a", 0, 0, 0.6132], ["Ga", "4b", 0, 0.5, 0.252]], "relaxed_in": "r²SCAN", "starting_structure": "a calculated one from the Alexandria database"}, "values": {"mean_charges_e": {"La": 1.47, "Zn": -0.34, "Ga": -0.38}, "charges_of_unlike_sites_e": {"Ga1": -0.48, "Ga2": -0.33}, "mean_basin_volumes_Å3": {"La": 23.1, "Zn": 17.3, "Ga": 19.6}}, "ground_state": {"method": "r²SCAN", "program": "our DFT code", "energy_above_hull_meV_per_atom": 0, "magnetic_order": "none"}, "run_times": {"this_property": ["Our DFT code, r²SCAN single point with Bader charges (5 atoms, 864 k-points): 21 s on 4 vCPUs (AMD EPYC)."]}}